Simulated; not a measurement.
{"formula": "NiPSe4", "space_group": "C2/m", "property": "magnetic ground state among collinear orders", "method": {"name": "r²SCAN+rVV10", "program": "dft", "known_error": "On metals of V to Ni other than oxides and halides in our tests, it told rightly whether a magnet has a net moment or is an antiferromagnet in 82 of 96, made strong magnets' net moments 14% too large on average, and gave moments to 13 of 22 that have no magnetic order. Its competing phases and elements may have used any of our builds. Put on one zero, their energies agreed within 0.13 meV per atom in nine of ten, but about one magnetic run in fifty ended in another state."}, "caution": "Some of these results are doubtful; see the notes after them.", "structure": {"cell": {"a": 13.187, "b": 3.439, "c": 5.896, "beta": 114.95}, "sites": [["Ni", "2a", 0, 0, 0], ["P", "2d", 0, 0.5, 0.5], ["Se", "4i", 0.1187, 0, 0.7858], ["Se", "4i", 0.3858, 0, 0.7306]], "relaxed_in": "r²SCAN+rVV10", "starting_structure": "a calculated one from the Alexandria database"}, "values": {"magnetic_order": "none", "kind_of_order_is_decided_in_this_method": true, "net_moment_μB_per_formula_unit": 0.0, "list_of_orders": [{"order": "parallel spins (0.2 μB on Ni)", "energy_meV_per_magnetic_atom": -1.8}, {"order": "no moments", "energy_meV_per_magnetic_atom": 0}]}, "ground_state": {"method": "r²SCAN+rVV10", "program": "dft", "energy_above_hull_meV_per_atom": 66}, "notes_on_the_results": {"notes": ["By their coarse meshes of k-points, the list's energies can be several meV off.", "No state is clearly lower than this one, of those found from seven collinear starts. The list's distances and energies, per Ni, are from rougher runs with fewer k-points, on the structure relaxed from parallel spins. With the two compared states relaxed and with the full k-points, the lowest of them lies 0.2 meV per Ni below this state, which is too little to count."]}}